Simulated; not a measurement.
{"formula": "Ag3AsS4", "space_group": "P-43n", "property": "infrared spectrum", "method": {"name": "r²SCAN, from the harmonic vibrations at Γ and the Born charges", "program": "dft", "known_error": "In our tests of r²SCAN on 200 measured infrared and Raman lines of 41 crystals, half of the frequencies were within 1.6% and nine in ten within 7%, soft ones worst, but no intensity was compared with a measurement."}, "notes": ["By symmetry, the optical modes are A1 + 3E, seen in Raman spectra alone; 6T2, seen in both Raman and infrared spectra; and 2A2 + 6T1, seen in neither.", "Only a few kinds of bond are examined in naming a mode's motion, so it may also stretch others.", "The lines are at their harmonic, transverse frequencies, and a negative one is imaginary. Stability away from Γ wasn't calculated. Intensities are areas, averaged over directions and for a mole of the formula as it's written. A relative one has the largest as 100, and is null where symmetry forbids the line. Only the main shares of the kinetic energy are given.", "The remaining notes are on the crystal's structure and ground state.", "r²SCAN puts Cu's and Ag's filled d levels too high, so such a compound's gap is typically 0.6 to 1.1 eV too narrow, and can close."], "caution": "Some of these results are doubtful; see the notes after them.", "values": {"infrared_active_lines": 6, "strongest_line_cm-1": 385, "its_intensity_km_per_mol": 901, "total_intensity_km_per_mol": 1602, "highest_polar_longitudinal_frequency_cm-1": 401, "lines": [{"frequency_cm-1": -15, "symmetry": "E", "relative_intensity": null, "raman_active": true, "kinetic_energy": "Ag 100%"}, {"frequency_cm-1": 25, "symmetry": "A2", "relative_intensity": null, "raman_active": false, "kinetic_energy": "Ag 100%"}, {"frequency_cm-1": 36, "symmetry": "T2", "relative_intensity": 3, "raman_active": true, "kinetic_energy": "Ag 90%"}, {"frequency_cm-1": 39, "symmetry": "T1", "relative_intensity": null, "raman_active": false, "kinetic_energy": "Ag 83%"}, {"frequency_cm-1": 65, "symmetry": "T1", "relative_intensity": null, "raman_active": false, "kinetic_energy": "Ag 87%"}, {"frequency_cm-1": 66, "symmetry": "T2", "relative_intensity": 1, "raman_active": true, "kinetic_energy": "Ag 78%, S 21%"}, {"frequency_cm-1": 85, "symmetry": "T2", "relative_intensity": 19, "raman_active": true, "kinetic_energy": "S 42%, Ag 36%, As 22%"}, {"frequency_cm-1": 136, "symmetry": "T2", "relative_intensity": 2, "raman_active": true, "kinetic_energy": "S 60%, Ag 29%", "motion": "stretches Ag–S"}, {"frequency_cm-1": 146, "symmetry": "T1", "relative_intensity": null, "raman_active": false, "kinetic_energy": "As 55%, S 31%", "motion": "shifts AsS₄ groups"}, {"frequency_cm-1": 185, "symmetry": "T1", "relative_intensity": null, "raman_active": false, "kinetic_energy": "S 91%", "motion": "turns AsS₄ groups"}, {"frequency_cm-1": 190, "symmetry": "E", "relative_intensity": null, "raman_active": true, "kinetic_energy": "S 100%", "motion": "bends AsS₄ groups"}, {"frequency_cm-1": 220, "symmetry": "E", "relative_intensity": null, "raman_active": true, "kinetic_energy": "S 100%", "motion": "bends AsS₄ groups"}, {"frequency_cm-1": 221, "symmetry": "T2", "relative_intensity": 52, "raman_active": true, "kinetic_energy": "S 74%, As 20%", "motion": "bends AsS₄ groups"}, {"frequency_cm-1": 227, "symmetry": "T1", "relative_intensity": null, "raman_active": false, "kinetic_energy": "S 90%", "motion": "bends AsS₄ groups"}, {"frequency_cm-1": 357, "symmetry": "A2", "relative_intensity": null, "raman_active": false, "kinetic_energy": "S 100%", "motion": "stretches As–S symmetrically"}, {"frequency_cm-1": 359, "symmetry": "A1", "relative_intensity": null, "raman_active": true, "kinetic_energy": "S 100%", "motion": "stretches As–S symmetrically"}, {"frequency_cm-1": 385, "symmetry": "T2", "relative_intensity": 100, "raman_active": true, "kinetic_energy": "S 70%, As 30%", "motion": "stretches As–S antisymmetrically"}, {"frequency_cm-1": 398, "symmetry": "T1", "relative_intensity": null, "raman_active": false, "kinetic_energy": "S 65%, As 34%", "motion": "stretches As–S antisymmetrically"}]}, "structure": {"cell": {"a": 7.022}, "sites": [["Ag", "6c", 0.25, 0.5, 0], ["As", "2a", 0, 0, 0], ["S", "8e", 0.18, 0.18, 0.18]], "relaxed_in": "r²SCAN", "starting_structure": "a calculated one from the Open Quantum Materials Database"}, "ground_state": {"method": "r²SCAN", "program": "dft", "energy_above_hull_meV_per_atom": 34, "magnetic_order": "none"}, "notes_on_the_results": {"notes": ["The Born charges, as means over directions and each element's atoms, are 1.24 for Ag, 2.89 for As and −1.65 for S. A line's dipole needn't follow from the mean Born charges, since their principal values run from 0.78 to 1.47 for Ag and from −2.50 to −1.23 for S. A flat surface's strongest phonon polariton, at which the permittivity is −1, lies at 399 cm⁻¹.", "The lowest vibration at Γ, at 15i cm⁻¹, is too near zero to tell whether the crystal would distort.", "The remaining notes are on the crystal's structure and ground state.", "The crystal lies 34 meV per atom above another structure of this formula, a measured one (COD 1509825) in space group Pmn2_1."]}, "run_times": {"this_property": ["r²SCAN DFPT Γ-point phonons, permittivity and Born charges with their ground state (16 atoms, 108 k-points, further k-points of its own for the field's response): 76 s on 16 vCPUs (Intel Xeon)."]}}